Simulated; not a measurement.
{"formula": "Pb2FePaO8", "space_group": "Cmmm", "property": "relaxed structure and formation energy", "method": {"name": "r²SCAN", "program": "dft", "known_error": "On compounds of Pa to Cm in our tests, with or without rVV10, it missed over 50 measured formation enthalpies by 0.07 to 0.08 eV per atom and 147 volumes by 2.2% on average. Its competing phases and elements may have used any of our builds. Put on one zero, their energies agreed within 0.13 meV per atom in nine of ten, but about one magnetic run in fifty ended in another state."}, "notes": ["A learned potential took the relaxation's first steps, and DFT finished it. No distortion of lower symmetry was looked for, except any that an order of spins or orbitals brings, so the crystal may be unstable against one.", "The values with spin–orbit coupling rest on a further run, with no atom moved and the spins started along c. All the others leave it out. With Pa to Cm we haven't tested the coupling's effect on the formation energy against measurement, and it can differ much between functionals and between programs.", "The hull is built from a list of measured and predicted phases of these elements, in the same method. Most of those were relaxed by a learned potential and then loosely by DFT, which in a few left the potential's cell as it was.", "In our tests the cohesive energies of 22 transition metals missed by 0.4 eV per atom on average, and a compound carries its elements' errors in proportion.", "In our tests the cohesive energies of Th to Cm missed by up to 1 eV per atom.", "Without spin–orbit coupling, which lowers free atoms of Tl, Pb, Bi and Po, the cohesive energy is too high.", "A label such as O1 counts that element's sites, in the structure's order.", "Our list of phases has no other structure of this formula, so none was compared.", "Few compounds of Pa have been made, so a missing competing phase is likelier than usual.", "Protactinium has no stable isotope, so this crystal is radioactive.", "Its gap is called direct or indirect in the zone of the magnetic cell, which is twice as large as the crystal's primitive cell and folds its bands.", "r²SCAN can choose the wrong magnetic order, or give one to a crystal that really has none."], "caution": "Some of these results are doubtful; see the notes after them.", "values": {"formation_energy_eV_per_atom": -1.89, "energy_above_hull_meV_per_atom": 81, "cohesive_energy_eV_per_atom": 5.17, "band_gap_eV": 0.97, "gap_is_direct": false, "least_direct_gap_eV": 1.24, "density_g_per_cm3": 8.46, "volume_Å3_per_atom": 13.57, "magnetic_order": "antiferromagnetic", "kind_of_order_is_decided_in_this_method": true, "net_moment_μB_per_formula_unit": 0.0, "formation_energy_with_spin_orbit_eV_per_atom": -1.858, "band_gap_with_spin_orbit_eV": 0.97, "dimensions_of_bonding": 3, "is_polar": false, "nearest_neighbours_Å": {"Fe–O": 2.04, "Pb–O": 2.16, "Pa–O": 2.17}, "neighbours": {"Pb": "6 O (2 at 2.16, 2 at 2.19 and 2 at 2.20 Å) [PbO₆ octahedron, angles 75 to 99°]", "Fe": "6 O (2 at 2.04 and 4 at 2.05 Å) [FeO₆ octahedron, angles 79 to 101°]", "Pa": "6 O (4 at 2.17 and 2 at 2.18 Å) [PaO₆ octahedron, angles 74 to 106°]", "O1": "1 Fe at 2.04 Å and 2 Pb at 2.16 Å", "O2": "1 Pa at 2.18 Å and 2 Pb at 2.20 Å", "O3": "1 Fe at 2.05 Å, 1 Pa at 2.17 Å and 1 Pb at 2.19 Å"}, "shortest_distances_of_other_pairs_Å": {"Pb–Pb": 3.14, "Fe–Pa": 3.31, "Pb–Fe": 3.83, "Pb–Pa": 3.9}, "lowest_mixture_of_other_formulas": [{"formula": "PbFe2O6", "space_group": "P-31m", "share_of_atoms": 0.375, "formation_energy_eV_per_atom": -1.298, "structure_is_from": "OQMD"}, {"formula": "PbPa2O6", "space_group": "P-3m1", "share_of_atoms": 0.375, "formation_energy_eV_per_atom": -3.316, "structure_is_by_analogy": true}, {"formula": "PbO2", "space_group": "P4_2/mnm", "share_of_atoms": 0.25, "formation_energy_eV_per_atom": -0.964, "structure_is_from": "the Materials Project"}], "energy_above_that_mixture_meV_per_atom": 81}, "structure": {"cell": {"a": 6.982, "b": 7.042, "c": 6.624}, "sites": [["Pb", "4k", 0, 0, 0.237], ["Fe", "2b", 0.5, 0, 0], ["Pa", "2c", 0.5, 0, 0.5], ["O", "4i", 0, 0.2109, 0], ["O", "4j", 0, 0.1898, 0.5], ["O", "8o", 0.3134, 0, 0.2385]], "relaxed_in": "r²SCAN", "before_relaxation": {"source": "a calculated one from the Alexandria database", "space_group": "Cmmm", "cell": {"a": 7.134, "b": 7.25, "c": 6.556}, "sites": [["Pb", "4k", 0, 0, 0.2373], ["Fe", "2b", 0.5, 0, 0], ["Pa", "2c", 0.5, 0, 0.5], ["O", "4i", 0, 0.2055, 0], ["O", "4j", 0, 0.1908, 0.5], ["O", "8o", 0.3184, 0, 0.2374]]}}, "notes_on_the_results": {"notes": ["Through its 6 O, Pb shares edges with 2 Pb, and corners with 4 Fe and 4 Pa. Through its 6 O, Fe shares edges with 2 Pa, and corners with 8 Pb. Through its 6 O, Pa shares edges with 2 Fe, and corners with 8 Pb.", "The formation energy is relative to fcc Pb, ferromagnetic bcc Fe, tetragonal Pa and O₂ molecules.", "Without a U, the gap in r²SCAN of a compound with moments on an open d shell can be several times too narrow."]}, "run_times": {"relaxation_and_ground_state": ["The learned potential PET-OMat, first guess at the structure, which DFT may not use (12 atoms): 8 s on 4 vCPUs (AMD EPYC).", "r²SCAN single point, 10 runs: from 12 s (12 atoms, 72 k-points, light settings) to 52 s (24 atoms, 36 k-points, spin-polarised, light settings) on 4 vCPUs (Intel Xeon), summing to 4.8 min.", "r²SCAN single point, 3 runs (24 atoms, spin-polarised): from 8 s (54 k-points, light settings) to 19 s (120 k-points) on 16 vCPUs (Intel Xeon), summing to 38 s.", "r²SCAN relaxation, 2 runs (spin-polarised): 14 s (24 atoms, 30 k-points, 5 steps) and 16 s (12 atoms, 96 k-points, 7 steps) on 16 vCPUs (Intel Xeon).", "r²SCAN single point with band energies, 3 runs (24 atoms, spin-polarised): from 18 s (45 k-points, bands at 12 k-points) to 45 s (120 k-points, bands at 128 k-points) on 16 vCPUs (Intel Xeon), summing to 94 s.", "r²SCAN+SOC single point with band energies (24 atoms, 45 k-points, bands at 12 k-points): 35 s on 16 vCPUs (Intel Xeon).", "Together these used 72 vCPU-minutes."]}}